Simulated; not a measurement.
{"formula": "YSc2In3Se6", "space_group": "C2/m", "property": "point defect", "of": {"defect": "Sc vacancy"}, "method": {"name": "HSE06 supercell at one k-point, with the atoms held where r²SCAN+rVV10 left them after a search in PBEsol, and corrected for its size", "program": "VASP 6.6.1, with our DFT code for the band gap and the permittivities, and pydefect 0.10.1 for the correction"}, "notes": ["Charges from +1 to −3 were calculated, in a supercell of 48 atoms whose images lie 11.2 Å apart. There, at one mean-value k-point, away from Γ, VASP relaxed 21 defect structures with PBEsol, and then, with r²SCAN+rVV10, the best at each charge that the defect held. A relaxation stops, often at its first step in the second functional, once it is predicted to gain under 4 meV more in the first or 8 meV in the second, and that gain is counted. One that runs out of steps may have up to 50 meV left. The size correction (after Kumagai and Oba) uses a static permittivity of 30 to 54 by axis.", "At a charge of −1 or above, the vacancy's holes can bond the anions around it in many ways. So further starting structures brought those anions together, or moved one towards the empty site. The most promising new structures, if any, were also relaxed in r²SCAN+rVV10, and count where it finds them clearly lower. A still lower one isn't ruled out.", "A shallow level's depth isn't the hybrid's own, since the model takes its mass and permittivity from the study in r²SCAN."], "caution": "Some of these results are doubtful; see the notes after them.", "structure": {"cell": {"a": 6.879, "b": 11.895, "c": 7.959, "beta": 106.67}, "sites": [["Y", "2a", 0, 0, 0], ["Sc", "4g", 0, 0.3332, 0], ["In", "2d", 0, 0.5, 0.5], ["In", "4h", 0, 0.1625, 0.5], ["Se", "4i", 0.2799, 0, 0.7994], ["Se", "8j", 0.2414, 0.1733, 0.2053]], "relaxed_in": "r²SCAN+rVV10", "starting_structure": "a calculated one from the Alexandria database"}, "values": {"host_band_gap_eV": 0.73, "stable_charges": [0, -1, -2, -3], "transition_levels": [{"charges": "0/-1", "above_valence_band_eV": 0.0, "below_conduction_band_eV": 0.73, "kind": "shallow acceptor"}, {"charges": "-1/-2", "above_valence_band_eV": 0.0, "below_conduction_band_eV": 0.73, "kind": "shallow acceptor"}, {"charges": "-2/-3", "above_valence_band_eV": 0.02, "below_conduction_band_eV": 0.71, "kind": "shallow acceptor"}]}, "ground_state": {"method": "r²SCAN+rVV10", "program": "our DFT code", "energy_above_hull_meV_per_atom": 40, "magnetic_order": "none"}, "notes_on_the_results": {"notes": ["VASP then ran HSE06 on two of the defect's structures and on the perfect cell, with the atoms held. Those are the states that were stable in r²SCAN or might become so, and the hybrid hasn't tested any other charge. The valence-band top is the perfect cell's highest level, moved by r²SCAN's step from its k-point to the true top, and the gap of 0.7 eV is HSE06's by our DFT code.", "As the Fermi level rises through the gap, the defect's charge goes from 0 to −1, then −2, then −3. (0/−1) is shallow: no deeper state of its hole was found, and a hydrogen-like model with a calculated band mass of 0.22 free-electron masses binds it by under 0.01 eV. (−1/−2) is shallow: no deeper state of its hole was found, and a hydrogen-like model with a calculated band mass of 0.22 free-electron masses binds it by under 0.01 eV. (−2/−3) is shallow: no deeper state of its hole was found, and a hydrogen-like model with a calculated band mass of 0.22 free-electron masses binds it by roughly 0.02 eV. No positive state was found to be stable in the gap.", "Counting from the valence-band top, the study from r²SCAN+rVV10's energies, in the same gap, has (0/−1) shallow, under 0.01 eV from the valence-band top by a hydrogen-like model; (−1/−2) shallow, under 0.01 eV from the valence-band top by a hydrogen-like model; (−2/−3) shallow, about 0.02 eV from the valence-band top by a hydrogen-like model.", "At a charge of −3, its 6 nearest Se (at first 2.73 Å away) move about 0.15 Å outwards.", "In HSE06 some of the charge is in a band at a charge of −2, so that state is left out.", "These further numbers aren't settled. A state at a charge of −2 isn't counted, since some of the charge is in a band. If it is counted, then by HSE06's own states, at −2 and −3, (−2/−3) lies 0.50 eV inside the valence band. The energy of so spread a hole depends on the cell. At its one k-point, the perfect crystal's highest filled level lies 0.74 eV below the valence-band top, and the hole gains up to 0.10 eV by exchange with itself.", "The remaining notes are on the crystal's structure and ground state.", "In r²SCAN+rVV10, a gap as narrow as this crystal's is often half the real one, or less."], "on_the_method": {"known_error": "This sort of defect wasn't checked systematically, but donors' levels deeper than 0.1 eV were 0.3 eV from measured ones on average, and anion vacancies' 0.5 eV."}}, "run_times": {"this_property": ["Our DFT code, r²SCAN single point (12 atoms, 30 k-points): 13 s on 4 vCPUs (AMD EPYC).", "Our DFT code, r²SCAN single point (12 atoms, 160 k-points): 11 s on 16 vCPUs (AMD EPYC).", "Our DFT code, r²SCAN single point with band energies, 2 runs (12 atoms, 84 k-points): 10 s (bands at 36 k-points) and 17 s (bands at 135 k-points) on 16 vCPUs (AMD EPYC).", "Our DFT code, HSE06 single point with band energies (12 atoms, 48 k-points, bands at 4 k-points): 3.6 min on 16 vCPUs (AMD EPYC).", "Our DFT code, r²SCAN single point with band energies (12 atoms, 63 k-points, bands at 4 k-points): 14 s on 4 vCPUs (AMD EPYC).", "Our DFT code, r²SCAN DFPT Γ-point phonons, permittivity and Born charges with their ground state (12 atoms, 84 k-points, 525-point k-mesh for the density and further k-points of its own for the field's response): 5.2 min on 16 vCPUs (AMD EPYC).", "pydefect, finite-size charge corrections, 26 runs: 2 to 3 s each on 4 vCPUs, summing to 65 s.", "Its runs, timed or not, include those on the perfect crystal, and the semilocal search for the defect's structures."]}}